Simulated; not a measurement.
{"formula": "Fr2Ti2O5", "space_group": "C2/m", "property": "electric field gradients and quadrupole couplings", "method": {"name": "r²SCAN+U (U = 1.4 eV on Ti)", "program": "dft", "known_error": "In our tests on 74 crystals, none a known magnet or with a U, 83 quadrupole couplings lay typically 10% from the measured ones, but small ones can be far off, and in four salts with nearly degenerate d orbitals Fe's Mössbauer splittings were mostly 1.6 to 3 times too large."}, "notes": ["The gradients are for atoms at rest. Vzz is the tensor's principal value of largest size. A coupling is the size of eQVzz/h, for the isotope's tabulated quadrupole moment Q (Stone, IAEA, INDC(NDS)-0833, 2021). A site's number counts its element's sites in the structure's order.", "We haven't compared a gradient at Fr with measurement, so the known error doesn't cover it.", "The values leave out spin–orbit coupling.", "The remaining notes are on the crystal's structure and ground state.", "Nearly all the compounds of Fr from which the hull is built are copies of like elements' compounds, so a missing competing phase is likelier than usual.", "In our tests on oxides, the gap in r²SCAN with a U missed measured ones by 0.5 eV on average, and was about as often too wide as too narrow."], "caution": "Some of these results are doubtful; see the notes after them.", "values": {"sites": {"Fr": {"Vzz_1e21_V_per_m2": 20.9, "asymmetry": 0.82}, "Ti": {"Vzz_1e21_V_per_m2": -1.92, "asymmetry": 0.84, "Vzz_axis": "along a", "isotope": "49Ti", "quadrupole_coupling_size_MHz": 11.4, "highest_NQR_line_MHz": 2.27}, "O1": {"Vzz_1e21_V_per_m2": 2.04, "asymmetry": 0.7, "isotope": "17O", "quadrupole_coupling_size_MHz": 1.26, "highest_NQR_line_MHz": 0.352}, "O2": {"Vzz_1e21_V_per_m2": -0.23, "asymmetry": 0.98, "isotope": "17O", "quadrupole_coupling_size_MHz": 0.139, "highest_NQR_line_MHz": 0.037}, "O3": {"Vzz_1e21_V_per_m2": 1.94, "asymmetry": 0.82, "isotope": "17O", "quadrupole_coupling_size_MHz": 1.2, "highest_NQR_line_MHz": 0.328}}}, "structure": {"cell": {"a": 11.459, "b": 3.878, "c": 7.748, "beta": 101.7}, "sites": [["Fr", "4i", 0.394, 0, 0.652], ["Ti", "4i", 0.1463, 0, 0.9212], ["O", "2a", 0, 0, 0], ["O", "4i", 0.1169, 0, 0.6947], ["O", "4i", 0.3211, 0, 0.0194]], "relaxed_in": "r²SCAN+U (U = 1.4 eV on Ti)", "starting_structure": "a guess, made by putting other elements into another crystal's structure, with its cell estimated from like compounds, by learned potentials and a fit to DFT's volumes"}, "ground_state": {"method": "r²SCAN+U", "program": "dft", "energy_above_hull_meV_per_atom": 0, "magnetic_order": "none"}, "notes_on_the_results": {"notes": ["Where the asymmetry is near 1, Vzz's sign and axis say little."]}, "run_times": {"this_property": ["r²SCAN+U single point with electric field gradients (9 atoms, 240 k-points): 28 s on 4 vCPUs (Intel Xeon)."]}}